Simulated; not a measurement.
{"formula": "Sn3Sb2Se6", "space_group": "P-3", "property": "orbital make-up of the electronic states", "method": {"name": "r²SCAN+rVV10, with Löwdin's projections of the states", "program": "our DFT code", "known_error": "In our tests on 61 crystals, our DFT code and VASP agreed within 0.05 eV on a centre and 1 point on a share nine times in ten, but another choice of orbitals often changes a share by 10 to 60% of itself, and typically moves a centre by 0.1 eV, or by 0.3 for an early metal's d and 0.7 for a metal's p."}, "notes": ["Our DFT code projects the states on free atoms' orbitals, made orthogonal by Löwdin's method, and our own script averages over energy, so counts and shares are approximate.", "A shell's centre is the mean energy of the middle 80% of its filled states, over all its element's atoms, and its marks are the means around their 10% and 90% points. Its count includes its share of the bonds, so a formally empty shell has one too.", "Energies are from the Fermi level, and states are counted down to −17 eV. A shell may have gaps between its marks, so its centre is a mean and needn't be a level. Weight in a distant band can pull a mark far out, and the centre too.", "Densities of states are of both spins, and are converged to about 5%, except beside narrow peaks and in dips. Those at the Fermi level are averaged over about 0.1 eV, so beside a steep edge they take in its tail.", "The rest of the states lies in shells that aren't named, such as most elements' outer s, or in no orbital, as between the atoms.", "These states are calculated without spin–orbit coupling, which would split Sb 5p, Se 4p and Sn 5p."], "caution": "The crystal's structure or ground state is in some doubt; see the notes after the results.", "values": {"filled_shells": {"Sn 5s": {"electrons_per_atom": 1.9, "centre_eV": -6.83, "lower_mark_eV": -9.9, "upper_mark_eV": -1.8}, "Sn 5p": {"electrons_per_atom": 1.7, "centre_eV": null, "lower_mark_eV": null, "upper_mark_eV": -2.5}, "Sb 5s": {"electrons_per_atom": 1.8, "centre_eV": -10.05, "lower_mark_eV": -15.0, "upper_mark_eV": -3.5}, "Sb 5p": {"electrons_per_atom": 2.6, "centre_eV": null, "lower_mark_eV": null, "upper_mark_eV": -2.8}, "Se 4p": {"electrons_per_atom": 4.5, "centre_eV": -3.79, "lower_mark_eV": -7.0, "upper_mark_eV": -1.9}}, "states_at_the_fermi_level_per_eV_per_atom": 0.024, "mean_states_per_eV_per_atom_in_ranges_from_the_fermi_level": {"−1.5 to 0 eV": 0.11, "−0.3 to 0 eV": 0.009, "0 to 0.3 eV": 0.29, "0 to 1.5 eV": 0.61}, "shares_at_the_fermi_level_percent": {"Sn 5p": 45, "Sb 5p": 19, "Se 4p": 16, "Sn 5s": 3, "Sb 5s": 2, "the rest": 15}, "states_at_the_fermi_level_per_eV_per_atom_of_its_element": {"Sn 5s": 0.002, "Sn 5p": 0.039, "Sb 5s": 0.002, "Sb 5p": 0.025, "Se 4p": 0.007}}, "structure": {"cell": {"a": 7.335, "c": 6.886}, "sites": [["Sn", "1a", 0, 0, 0], ["Sn", "2d", "1/3", "2/3", 0.4506], ["Sb", "2d", "1/3", "2/3", 0.952], ["Se", "6g", 0.0634, 0.3492, 0.7382]], "relaxed_in": "r²SCAN+rVV10", "starting_structure": "a calculated one from the Alexandria database"}, "ground_state": {"method": "r²SCAN+rVV10", "program": "our DFT code", "energy_above_hull_meV_per_atom": 96, "magnetic_order": "none"}, "notes_on_the_results": {"notes": ["Part of Sn 5p lies far down, among the s bands, which pull its lower mark down to −13.8 eV, and can pull its centre too, which comes out at −5.37 eV, so neither is given as a value.", "Part of Sb 5p lies far down, among the s bands, which pull its lower mark down to −12.3 eV, and can pull its centre too, which comes out at −5.31 eV, so neither is given as a value.", "Within 1.5 eV of the Fermi level the density of states, per eV and atom and averaged over about 0.1 eV, is highest (0.79) at +1.35 eV. Within 1.5 eV of the Fermi level it is lowest (0.009) at −0.15 eV.", "The remaining notes are on the crystal's structure and ground state.", "The ground state's bands, in r²SCAN+rVV10, touch or overlap only slightly, and that functional can close a real gap."]}, "run_times": {"this_property": ["Our DFT code, r²SCAN+rVV10 single point with density of states (11 atoms, 180 k-points, 1,210-point k-mesh for the density of states): 36 s on 16 vCPUs (AMD EPYC)."]}}